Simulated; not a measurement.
{"formula": "La4AlSnO", "space_group": "Cmcm", "property": "orbital make-up of the electronic states", "method": {"name": "r²SCAN, with Löwdin's projections of the states", "program": "our DFT code", "known_error": "In our tests on 61 crystals, our DFT code and VASP agreed within 0.05 eV on a centre and 1 point on a share nine times in ten, but another choice of orbitals often changes a share by 10 to 60% of itself, and typically moves a centre by 0.1 eV, or by 0.3 for an early metal's d and 0.7 for a metal's p."}, "notes": ["Our DFT code projects the states on free atoms' orbitals, made orthogonal by Löwdin's method, and our own script averages over energy, so counts and shares are approximate.", "A shell's centre is the mean energy of the middle 80% of its filled states, over all its element's atoms, and its marks are the means around their 10% and 90% points. Its count includes its share of the bonds, so a formally empty shell has one too.", "What a shell has below the lowest energy that is counted, as in the 2s bands of N, O and F, is left out, so its count can be short.", "Energies are from the Fermi level, and states are counted down to −12 eV, or −17 for Sn 5s. A shell may have gaps between its marks, so its centre is a mean and needn't be a level. Weight in a distant band can pull a mark far out, and the centre too.", "Densities of states are of both spins, and are converged to about 5%, except beside narrow peaks and in dips. Those at the Fermi level are averaged over about 0.1 eV, so beside a steep edge they take in its tail.", "The rest of the states lies in shells that aren't named, such as most elements' outer s, or in no orbital, as between the atoms. Most metals' empty p shells aren't projected on, so their neighbours' counts and shares take in part of that weight.", "The d shell of La is wide enough to take in part of the neighbours' states, so its weight in the filled states and at the Fermi level can be too high.", "The f shell of La is empty in the free atom, so its count is mixed in from other states, and its weight in the filled states and at the Fermi level depends much on the projection.", "These states are calculated without spin–orbit coupling, which would split Sn 5p."], "caution": "The crystal's structure or ground state is in some doubt; see the notes after the results.", "structure": {"cell": {"a": 6.862, "b": 17.553, "c": 6.857}, "sites": [["La", "4c", 0, 0.0624, 0.25], ["La", "4c", 0, 0.4213, 0.25], ["La", "8d", 0.25, 0.25, 0], ["Al", "4c", 0, 0.8824, 0.25], ["Sn", "4c", 0, 0.6111, 0.25], ["O", "4c", 0, 0.2723, 0.25]], "relaxed_in": "r²SCAN", "starting_structure": "a calculated one from the Alexandria database"}, "values": {"filled_shells": {"La 5d": {"electrons_per_atom": 1.9, "centre_eV": -1.9, "lower_mark_eV": -5.7, "upper_mark_eV": -0.3}, "La 4f": {"electrons_per_atom": 0.1, "centre_eV": -2.02, "lower_mark_eV": -5.4, "upper_mark_eV": -0.2}, "Al 3p": {"electrons_per_atom": 2.2, "centre_eV": -1.13, "lower_mark_eV": -2.1, "upper_mark_eV": -0.5}, "Sn 5s": {"electrons_per_atom": 1.4, "centre_eV": -7.01, "lower_mark_eV": -7.3, "upper_mark_eV": -6.3}, "Sn 5p": {"electrons_per_atom": 3.1, "centre_eV": -1.62, "lower_mark_eV": -2.4, "upper_mark_eV": -0.9}, "O 2p": {"electrons_per_atom": 4.7, "centre_eV": -5.28, "lower_mark_eV": -6.1, "upper_mark_eV": -4.3}}, "states_at_the_fermi_level_per_eV_per_atom": 0.73, "mean_states_per_eV_per_atom_in_ranges_from_the_fermi_level": {"−1.5 to 0 eV": 0.76, "−0.3 to 0 eV": 0.48, "0 to 0.3 eV": 1.03, "0 to 1.5 eV": 1.29}, "shares_at_the_fermi_level_percent": {"La 5d": 72, "Al 3p": 10, "La 4f": 8, "Sn 5p": 3, "O 2p": 1, "the rest": 6}, "states_at_the_fermi_level_per_eV_per_atom_of_its_element": {"La 5d": 0.91, "La 4f": 0.1, "Al 3p": 0.5, "Sn 5s": 0.008, "Sn 5p": 0.17, "O 2p": 0.039}}, "ground_state": {"method": "r²SCAN", "program": "our DFT code", "energy_above_hull_meV_per_atom": 83, "magnetic_order": "ferromagnetic", "kind_of_order_is_decided_in_this_method": false}, "notes_on_the_results": {"notes": ["Within 1.5 eV of the Fermi level the density of states, per eV and atom and averaged over about 0.1 eV, is highest (4.28) at the upper end of that range. Within 1.5 eV of the Fermi level it is lowest (0.28) at −0.30 eV.", "The remaining notes are on the crystal's structure and ground state.", "The magnetic order is undecided, since a rougher run with opposed spins, which are slight within the atomic spheres, ended near or below parallel spins and wasn't followed up. DFT often gives a metal weak moments that the real one lacks, so this one's may not be real."]}, "run_times": {"this_property": ["Our DFT code, r²SCAN single point with density of states (14 atoms, 180 k-points, 1,210-point k-mesh for the density of states, spin-polarised): 3.3 min on 16 vCPUs (Intel Xeon)."]}}